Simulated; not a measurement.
{"formula": "V3Si", "space_group": "Pm-3n", "property": "surface energy and work function", "of": {"face": "(1 1 1)", "termination": "half a plane of V, with Si at 0.68 Å beneath it as cut"}, "method": {"name": "r²SCAN on a slab", "program": "dft", "known_error": "In our r²SCAN tests on four faces of Fe and Ni, work functions were 0.25 to 1.0 eV too low, and Fe's mean surface energy matched measurement; other magnets' are untested."}, "notes": ["The slab was started in the crystal's magnetic order, and no other was tried at the face.", "The surface stress is rough: in our test on one face of a metal, it went from 0.8 to 1.9 N/m with the mesh and the thickness.", "The cut leaves half of one plane on each side, and a face that ends in a whole plane can have very different values.", "The cut breaks 39.6 V–V (2.34 to 2.86 Å) and 31.7 V–Si (2.61 Å) bonds per nm², for the two new faces together.", "The slab is bare and stoichiometric. A learned potential (PET-OMat) chose its cut and starting positions, from which r²SCAN relaxed it. A reconstruction may have been missed, and no other thickness was tried."], "caution": "The crystal's structure or ground state is in some doubt; see the notes after the results.", "values": {"surface_energy_J_per_m2": 2.62, "work_function_eV": 3.95, "tensile_surface_stress_averaged_over_directions_N_per_m": 1.1, "outer_atoms_move_out_from_slab_middle_A": {"V": -0.13}}, "measured": ["Measured on V3Si (A15 (beta-tungsten structure), Pm-3n): work function 4.4 eV ((001) face, previous measurement quoted)."], "structure": {"cell": {"a": 4.677}, "sites": [["V", "6c", 0.25, 0, 0.5], ["Si", "2a", 0, 0, 0]], "relaxed_in": "r²SCAN", "starting_structure": "a measured one from the Crystallography Open Database", "slab": {"atoms": 64, "thickness_A": 10.8, "surface_cell": {"a": 6.61, "b": 11.46, "gamma": 90.0}}}, "ground_state": {"method": "r²SCAN", "program": "dft", "energy_above_hull_meV_per_atom": 0, "magnetic_order": "ferromagnetic", "kind_of_order_is_decided_in_this_method": false}, "notes_on_the_results": {"notes": ["Another cut of this face gives 2.71 J/m², as the mean of its two sides.", "The remaining notes are on the crystal's structure and ground state.", "The magnetic order is undecided, since the lowest states are too close to rank with confidence. DFT often gives a metal weak moments that the real one lacks, so this one's may not be real."]}, "run_times": {"this_property": ["The learned potential PET-OMat, first guess at the structure, which DFT may not use (8 atoms): 6 s on 4 vCPUs (AMD EPYC).", "The learned potential PET-OMat, screening and relaxations of candidate slabs, 3 runs (at most 96 atoms): from 41 s (1 face) to 80 s (8 faces) on 16 vCPUs (Intel Xeon), summing to 2.8 min.", "r²SCAN relaxation in a fixed cell, 4 runs (spin-polarised, cell with vacuum): from 5.4 min (24 atoms, 64 k-points, 5 steps) to 22 min (64 atoms, 24 k-points, 5 steps) on 16 vCPUs (AMD EPYC), summing to 55 min.", "r²SCAN relaxation in a fixed cell, 2 runs (spin-polarised, cell with vacuum): 29 min (48 atoms, 36 k-points, 5 steps) and 3.3 h (64 atoms, 24 k-points, 7 steps) on 32 vCPUs (AMD EPYC).", "r²SCAN single point, 9 runs (spin-polarised): from 44 s (16 atoms, 1,134 k-points) to 31 min (64 atoms, 60 k-points, cell with vacuum) on 16 vCPUs, summing to 1.8 h.", "r²SCAN single point, 3 runs (8 atoms, spin-polarised): from 83 s (2,016 k-points) to 3.2 min (1,944 k-points) on 4 vCPUs (AMD EPYC), summing to 7.5 min.", "r²SCAN relaxation in a fixed cell, with its SCF unconverged, 3 runs (spin-polarised, cell with vacuum): from 24 min (64 atoms, 24 k-points) to 47 min (48 atoms, 36 k-points, 3 steps) on 16 vCPUs (AMD EPYC), summing to 1.8 h.", "r²SCAN relaxation in a fixed cell, unfinished (64 atoms, 24 k-points, spin-polarised, cell with vacuum): 5.0 h on 32 vCPUs (AMD EPYC).", "Together these used 356 vCPU-hours.", "These runs were for 7 cuts of its faces together."]}}